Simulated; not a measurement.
{"formula": "K2CeAcSe4", "space_group": "P2/m", "property": "magnetic ordering temperature, exchange couplings and magnons", "method": {"name": "r²SCAN+rVV10 fit to collinear orders' energies, with a classical Monte Carlo", "program": "The DFT code and UppASD 6.0.2", "known_error": "Our tests had too few crystals with such spins to give its error."}, "notes": ["These values belong to the calculated collinear order, which may well not be the real one, and another order would have others.", "The couplings are from the energies of collinear orders, with the relaxed crystal held. 16 runs were made, in cells of up to 32 atoms. The k-meshes have 12 to 27 points.", "The Curie–Weiss temperature is much rougher than an ordering temperature, and can have the wrong sign where couplings compete.", "With the same couplings, quantum spins S would have mean-field and Curie–Weiss temperatures (S + 1)/S times as large as these classical ones.", "The remaining notes are on the crystal's structure and ground state.", "r²SCAN leaves the 4f electron of trivalent Ce at the Fermi level, which can make an insulator a metal. A partly filled 4f shell has several states in r²SCAN, and a calculation can end in one that is up to 0.1 eV per atom above the lowest.", "r²SCAN+rVV10 can choose the wrong magnetic order, or give one to a crystal that really has none."], "caution": "Some of these results are doubtful; see the notes after them.", "structure": {"cell": {"a": 7.731, "b": 4.46, "c": 7.982, "beta": 108.89}, "sites": [["K", "1a", 0, 0, 0], ["K", "1e", 0.5, 0.5, 0], ["Ce", "1f", 0, 0.5, 0.5], ["Ac", "1g", 0.5, 0, 0.5], ["Se", "2m", 0.2301, 0, 0.7154], ["Se", "2n", 0.2504, 0.5, 0.2796]], "relaxed_in": "r²SCAN+rVV10", "starting_structure": "a calculated one from the Alexandria database"}, "values": {"neel_temperature_K": null}, "ground_state": {"method": "r²SCAN+rVV10", "program": "dft", "energy_above_hull_meV_per_atom": 6, "magnetic_order": "antiferromagnetic", "kind_of_order_is_decided_in_this_method": false}, "notes_on_the_results": {"notes": ["Because of the f moments of Ce, none of the figures below is given as a value.", "They are fitted to E = −Σ J e·e over pairs of unit vectors, so a positive J favours parallel spins. There are 5 couplings, out to 8.9 Å, which take in those of longer bonds. The fit misses the energies by 0.00 meV per spin, where those energies span 0.36 meV per spin. The spins are Ce 1.0 μB, by the orders' net moments. Spin–orbit coupling is left out, and the functional describes the f moments of Ce badly, so what follows may be far from the truth.", "The chief couplings in meV, each with the first atom's number of such neighbours and how their spins lie: Ce–Ce −0.15 (2 at 4.46 Å, opposed), +0.03 (2 at 7.73 Å, parallel), +0.01 (2 at 7.98 Å, parallel), −0.02 (6 at 8.92 Å, 67% opposed).", "All of one atom's couplings add up to: Ce +0.39 meV. In such a sum each counts as positive where it favours this order. In the model, parallel spins lie 0.36 meV per spin above this order, with the structure held.", "In the model this order is stable against every small turn, so no spiral, canting or other order lies lower.", "In a classical Monte Carlo (UppASD) it orders at 0.81 K, against 1.5 K in mean field. The Curie–Weiss temperature is −1.3 K for these classical spins.", "Magnons, by UppASD's linear spin-wave theory without anisotropy: their band is 0.91 meV wide, and long waves travel at 0.51 km/s in the fastest direction and 0.16 in the slowest.", "The remaining notes are on the crystal's structure and ground state.", "The magnetic order is undecided, since the lowest states are too close to rank with confidence.", "The gap depends on the order: in r²SCAN+rVV10 and on the same k-points, another state, with a net moment of 1.0 μB per formula unit, has a gap that is 0.08 eV narrower.", "Beside the open 4f shell of trivalent Ce, the gap in r²SCAN+rVV10 usually opens at the 4f levels, and one of this size was typically a third of HSE06's in our tests."]}, "run_times": {"this_property": ["r²SCAN+rVV10 single point, 14 runs (spin-polarised): from 21 s (16 atoms, 24 k-points) to 2.5 min (32 atoms, 12 k-points) on 16 vCPUs, summing to 14 min.", "r²SCAN+rVV10 single point, 2 runs (16 atoms, 18 k-points, spin-polarised): 2.9 to 3.3 min each on 4 vCPUs (AMD EPYC).", "UppASD, classical Heisenberg Monte Carlo temperature scan with the model's ground state and spin waves (2 spins and 12 couplings per cell, supercells of some thousands of spins): 15 s on 16 vCPUs (Intel Xeon).", "Together these used 4.2 vCPU-hours."]}}